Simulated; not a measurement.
{"what": "the As 3d XPS line, atom by atom", "series": ["the As 3d line in this stack, by the atom's bonds and depth, with typical atoms of the commonest and the most unlike bondings", "the As 3d line of a film, from that of the In₀.₅Ga₀.₅As beside it, by the film", "the As 3d line of As in each bonding at an interface, from that of the In₀.₅Ga₀.₅As there, by the stack"], "stack": "In₀.₅Al₀.₅As on In₀.₅Ga₀.₅As(001)", "model": "The clean cell has 192 atoms and is 11.8 × 11.8 Å in the plane. It repeats 19 Å of In₀.₅Ga₀.₅As and 16 Å of In₀.₅Al₀.₅As, with no vacuum. The cell is a coherent (001) superlattice of 19 Å of In₀.₅Ga₀.₅As and 16 Å of In₀.₅Al₀.₅As, with InP's r²SCAN lattice constant in the plane (a = 5.907 Å). The In₀.₅Ga₀.₅As is stretched by 0.3%. The In₀.₅Al₀.₅As is stretched by 0.3%. An alloy is ordered, so that each site's four neighbours have their sublattice's mean composition, and its band edges differ somewhat from a random one's. It was built from the ideal lattices, and r²SCAN relaxed its atoms and its period.", "method": "XPS binding energies by ΔSCF in VASP 6.6.1, with plane waves to 420 eV and PAW potentials, in the screened hybrid HSE06, the meta-GGA r²SCAN and the GGA PBEsol, each self-consistent. A binding energy is the total energy with one core electron taken from one atom, less the ground state's, with the atoms held. The valence electrons relax about the hole. The hole is spherical and has no spin, and the other core electrons are frozen, so there are no multiplets, spin–orbit splittings, satellites or widths. The structures were relaxed beforehand in our DFT code's HSE06. The runs have the one k-point (¼, ¼, ¼). The electron leaves the cell, and the hole's periodic images are removed by this study's own solution of Komsa and Pasquarello's model, with the layers' calculated optical permittivities. That leaves a lone hole at its nearest interface, with the thick layer on each side going on for ever, and with any layer of under 8.5 Å between them as it is. No layer has free carriers. The PAW files are Al_GW, As_GW, Ga_d and In_d. VASP's warning from BRMIX comes once, as a charged cell's run starts from neutral atoms' densities, and is harmless there. Where mixing didn't settle, a run went on by direct minimisation, and any error from FEXCP is that first try's.", "known_errors": "Against measurements, this study's HSE06 values (r²SCAN's at metals) were off on average by 0.32 eV (28.4%) in 55 shifts of atoms at interfaces or defects (with the right sign in 50 of the 51 of 0.3 eV or more), 0.33 eV (12.1%) in 16 shifts between layers (with the right sign in 16 of the 16 of 0.3 eV or more) and 0.42 eV (42% of a typical shift of 1 eV) in 38 lines counted from another element's or from a metal's Fermi level. Our marks are 25% with nine right signs in ten for each of the first two groups, and 0.5 eV for the third. By those, the first misses. Without GeO₂'s values, whose miss led us to change Ge's PAW file, the first group was 0.29 eV (26.6%) off, and the first misses. 49 more measured values have no calculated one. A measured peak's assignment to a bonding is itself often inferred, and some were measured on another shell, as Ga's and Ge's 3d. Of the shifts in the first two groups, As's 2 were 0.53 eV (54%) off. As a test of the frozen core, HSE06's shifts between gas molecules were set against all-electron ΔSCF in PySCF: As 3d was, in one shift, 0.16 eV (4%) too large. In r²SCAN, a cell of twice the area moved six shifts in three clean stacks by up to 0.04 eV (4% of a shift of 1 eV), and a 4 × 4 mesh of k-points by up to 0.01. A shift between two layers includes this model's interface dipole. Its error can only be judged from the band offsets, which have the functional's own error too. In our DFT code's HSE06 its barrier for holes from In₀.₅Ga₀.₅As into In₀.₅Al₀.₅As, as a mean over its interfaces, is 0.00 eV (1%) over the median of 2 laboratories' measurements.", "conventions": "A shift is positive where the binding energy is higher, and counts from a layer's mean line in the clean stack: As 3d from that of the In₀.₅Ga₀.₅As. A mean line is that of the layer's regular inner atoms, with their mean initial state and the mean screening of up to three of them. A shift's initial-state part is that of the core's Kohn–Sham level in the ground state, and its final-state part is the rest, which comes from how the hole is screened. Each binding energy is calculated as a difference from the same line in a gas. A shift uses no measured value. The valence edge of In₀.₅Ga₀.₅As is its bulk's, at the layer's middle in the clean stack, in each functional's own bands, and a crystal's includes spin–orbit coupling. Its distance from this cell's last filled level is our DFT code's, with r²SCAN's for PBEsol. A measurement from the Fermi level is higher by that level's height over the edge. An IAO charge is an atom's charge in our DFT code's intrinsic atomic orbitals, in HSE06, without the hole. Atoms keep their numbers in the clean stack. A depth counts from the plane that divides two layers, which an interface's own atoms can lie on either side of. Interface 1 is the (001) interface of In₀.₅Ga₀.₅As under In₀.₅Al₀.₅As. Interface 2 is the (001) interface of In₀.₅Al₀.₅As under In₀.₅Ga₀.₅As.", "mean_lines": [{"line": "As 3d", "layer": "In₀.₅Ga₀.₅As", "inner_atoms": 40, "of_which_a_hole_counts_in_the_mean": 1, "shift_eV": "the zero", "As 3d binding energy from the valence edge of In₀.₅Ga₀.₅As, less that of gaseous AsH₃ from the vacuum, eV": {"HSE06": -8.49, "r²SCAN": -8.39, "PBEsol": -8.05}, "standard_deviation_of_their_initial_state_shifts_in_PBEsol_eV": 0.0, "slope_of_the_layer's_initial_state_shifts_along_z_in_PBEsol_eV_per_nm": 0.0, "part of the line that is screening by the other layers, in the continuum model, eV": 0.0}, {"line": "As 3d", "layer": "In₀.₅Al₀.₅As", "inner_atoms": 24, "of_which_a_hole_counts_in_the_mean": 1, "shift_eV": {"HSE06": -0.04, "r²SCAN": -0.04, "PBEsol": -0.04}, "As 3d binding energy from the valence edge of In₀.₅Ga₀.₅As, less that of gaseous AsH₃ from the vacuum, eV": {"HSE06": -8.53, "r²SCAN": -8.43, "PBEsol": -8.09}, "standard_deviation_of_their_initial_state_shifts_in_PBEsol_eV": 0.0, "slope_of_the_layer's_initial_state_shifts_along_z_in_PBEsol_eV_per_nm": 0.0, "part of the line that is screening by the other layers, in the continuum model, eV": 0.0}], "atoms_with_a_hole": [{"atom": "As148", "place": "8.1 Å into the In₀.₅Al₀.₅As from interface 2", "bonds_angstrom": {"Al160": 2.481, "Al144": 2.481, "In140": 2.623, "In156": 2.625}, "iao_charge": -0.3, "As 3d shift, eV": {"HSE06": -0.04, "r²SCAN": -0.04, "PBEsol": -0.04}, "parts_of_PBEsol's_shift_eV": {"initial_state": -0.17, "final_state": 0.13}}, {"atom": "As178", "place": "2.2 Å into the In₀.₅Al₀.₅As from interface 2", "bonds_angstrom": {"Al190": 2.482, "Al174": 2.482, "In170": 2.623, "In186": 2.624}, "iao_charge": -0.3, "As 3d shift, eV": {"HSE06": -0.05, "r²SCAN": -0.05, "PBEsol": -0.05}, "parts_of_PBEsol's_shift_eV": {"initial_state": -0.17, "final_state": 0.12}}, {"atom": "As2", "place": "0.7 Å into the In₀.₅Ga₀.₅As from interface 2", "bonds_angstrom": {"Al189": 2.482, "Ga14": 2.488, "In186": 2.621, "In9": 2.622}, "iao_charge": -0.23, "As 3d shift, eV": {"HSE06": -0.03, "r²SCAN": -0.04, "PBEsol": -0.03}, "parts_of_PBEsol's_shift_eV": {"initial_state": -0.09, "final_state": 0.06}}, {"atom": "As51", "place": "9.5 Å into the In₀.₅Ga₀.₅As from interface 2", "bonds_angstrom": {"Ga63": 2.488, "Ga47": 2.489, "In43": 2.619, "In59": 2.62}, "iao_charge": -0.17, "As 3d shift, eV": {"HSE06": 0.0, "r²SCAN": 0.0, "PBEsol": 0.0}, "parts_of_PBEsol's_shift_eV": {"initial_state": 0.0, "final_state": 0.0}}], "agreement_of_the_functionals_on_those_shifts": {"margin": 0.1, "all methods": {"on_each_atom's_sign": {"agree": 0, "disagree": 0, "too_close_to_tell": 4}, "on_each_pair's_order": {"agree": 0, "disagree": 0, "too_close_to_tell": 6}}, "r²SCAN against HSE06": {"on_each_atom's_sign": {"agree": 0, "disagree": 0, "too_close_to_tell": 4}, "on_each_pair's_order": {"agree": 0, "disagree": 0, "too_close_to_tell": 6}, "mean_difference": -0.0025, "mean_absolute_difference_as_percent_of_the_mean_size": null, "mean_absolute_difference_in_changes_between_atoms_as_percent_of_their_mean_size": null}, "PBEsol against HSE06": {"on_each_atom's_sign": {"agree": 0, "disagree": 0, "too_close_to_tell": 4}, "on_each_pair's_order": {"agree": 0, "disagree": 0, "too_close_to_tell": 6}, "mean_difference": 0.0, "mean_absolute_difference_as_percent_of_the_mean_size": null, "mean_absolute_difference_in_changes_between_atoms_as_percent_of_their_mean_size": null}}, "PBEsol's initial-state shifts of all the As atoms, with no hole": [{"layer": "In₀.₅Ga₀.₅As", "bonded_to": "two In, one Al and one Ga", "atoms": 16, "mean_eV": -0.09, "range_eV": [-0.09, -0.08]}, {"layer": "In₀.₅Ga₀.₅As", "bonded_to": "two Ga and two In", "atoms": 40, "mean_eV": 0.0, "range_eV": [0.0, 0.0]}, {"layer": "In₀.₅Al₀.₅As", "bonded_to": "two Al and two In", "atoms": 40, "mean_eV": -0.17, "range_eV": [-0.17, -0.17]}], "median minutes for one hole on 32 CPUs, with each functional starting from the last one's orbitals": {"PBEsol": 3.5, "r²SCAN": 7.0, "HSE06": 24.7}, "run_times": ["single points of the ground state in VASP, in PBEsol, then r²SCAN, then HSE06 (192 atoms): 4,148 s on 32 vCPUs (AMD EPYC).", "single points with a core hole in VASP, in PBEsol, then r²SCAN, then HSE06, 4 runs (192 atoms): 1,875 to 2,567 s each on 32 vCPUs (AMD EPYC)."]}